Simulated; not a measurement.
{"formula": "Sr6In5Al", "space_group": "Cmmm", "property": "relaxed structure and formation energy", "method": {"name": "r²SCAN", "program": "dft", "known_error": "On alloys and other crystals with few anions or none in our tests, it missed measured formation enthalpies by 0.05 eV per atom and volumes by 1.5% on average. Its competing phases and elements may have used any of our builds. Put on one zero, their energies agreed within 0.13 meV per atom in nine of ten, but about one magnetic run in fifty ended in another state."}, "notes": ["A learned potential took the relaxation's first steps, and DFT finished it. No distortion of lower symmetry was looked for, except any that an order of spins or orbitals brings, so the crystal may be unstable against one.", "The hull is built from a list of measured and predicted phases of these elements, in the same method. Most of those were relaxed by a learned potential and then loosely by DFT, which in a few left the potential's cell as it was.", "The states at the Fermi level are averaged over about 0.1 eV.", "A label such as Sr1 counts that element's sites, in the structure's order.", "The formation energy is relative to fcc Sr (ferromagnetic in r²SCAN, unlike the real metal; the moments lower that metal by about 8 meV per Sr atom), tetragonal In and fcc Al.", "Our list of phases has no other structure of this formula, so none was compared."], "structure": {"cell": {"a": 5.719, "b": 17.157, "c": 8.058}, "sites": [["Sr", "4k", 0, 0, 0.2531], ["Sr", "8n", 0, 0.3346, 0.2519], ["In", "2b", 0.5, 0, 0], ["In", "4i", 0, 0.1671, 0], ["In", "4j", 0, 0.1666, 0.5], ["Al", "2c", 0.5, 0, 0.5]], "relaxed_in": "r²SCAN", "before_relaxation": {"source": "a calculated one from the Alexandria database", "space_group": "P2/m", "cell": {"a": 5.708, "b": 8.14, "c": 9.02, "beta": 107.85}, "sites": [["Sr", "2i", 0, 0.2546, 0], ["Sr", "4o", 0.3364, 0.2523, 0.6704], ["In", "1d", 0.5, 0, 0], ["In", "2m", 0.1654, 0, 0.3344], ["In", "2n", 0.1656, 0.5, 0.3343], ["Al", "1e", 0.5, 0.5, 0]]}}, "values": {"formation_energy_eV_per_atom": -0.467, "energy_above_hull_meV_per_atom": 50, "cohesive_energy_eV_per_atom": 2.66, "band_gap_eV": 0.0, "states_at_fermi_level_per_eV_per_atom": 0.51, "unenhanced_sommerfeld_coefficient_mJ_per_K2_per_mol_of_atoms": 1.2, "density_g_per_cm3": 4.73, "volume_Å3_per_atom": 32.94, "magnetic_order": "none", "dimensions_of_bonding": 3, "is_polar": false, "nearest_neighbours_Å": {"Sr–Al": 3.47, "Sr–In": 3.48}, "neighbours": {"Sr1": "6 In (2 at 3.48, 2 at 3.51 and 2 at 3.52 Å), 2 Al at 3.48 Å and 6 Sr (1 at 3.98, 4 at 4.03 and 1 at 4.08 Å)", "Sr2": "1 Al at 3.47 Å, 7 In (3 at 3.49, 3 at 3.51 and 1 at 3.52 Å) and 6 Sr at 4.00 to 4.07 Å", "In1": "8 Sr (4 at 3.49 and 4 at 3.51 Å)", "In2": "8 Sr (4 at 3.51 and 4 at 3.52 Å)", "In3": "8 Sr (2 at 3.48, 4 at 3.49 and 2 at 3.51 Å)", "Al": "8 Sr (4 at 3.47 and 4 at 3.48 Å) [cube]"}, "lowest_mixture_of_other_formulas": [{"formula": "SrIn", "space_group": "Fdd2", "share_of_atoms": 0.733, "formation_energy_eV_per_atom": -0.564, "structure_is_from": "the Materials Project"}, {"formula": "Sr5InAl5", "space_group": "P-6m2", "share_of_atoms": 0.183, "formation_energy_eV_per_atom": -0.343, "structure_is_from": "OQMD"}, {"formula": "Sr3In2", "space_group": "C2/c", "share_of_atoms": 0.083, "formation_energy_eV_per_atom": -0.484, "structure_is_by_analogy": true}], "energy_above_that_mixture_meV_per_atom": 50}, "notes_on_the_results": {"notes": ["The crystal's relaxation began in space group P2/m with 12 atoms in the primitive cell, and ended within 0.03 Å of the higher symmetry of space group Cmmm.", "No moments survive from a start with parallel spins."]}, "run_times": {"relaxation_and_ground_state": ["The learned potential PET-MAD, first guess at the structure, which DFT may not use (12 atoms): 13 s on 4 vCPUs (AMD EPYC).", "r²SCAN single point, 2 runs (12 atoms): 12 s (72 k-points, light settings) and 19 s (24 k-points, spin-polarised) on 4 vCPUs (AMD EPYC).", "r²SCAN single point (12 atoms, 72 k-points, spin-polarised, light settings): 9 s on 16 vCPUs (AMD EPYC).", "r²SCAN relaxation, 2 runs (12 atoms): 17 s (216 k-points, 4 steps) and 25 s (96 k-points, 7 steps) on 16 vCPUs (AMD EPYC).", "r²SCAN single point with band energies (12 atoms, 120 k-points, bands at 201 k-points): 26 s on 16 vCPUs (AMD EPYC).", "Together these used 23 vCPU-minutes."]}}